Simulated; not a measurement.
{"step": "Al(CH3CH(CH2)CH3)2(Cp)* → Al(CH3CH(CH2)CH3)2* + (Cp)*", "abbreviations": {"CH3CH(CH2)CH3": "isobutyl, C4H9", "Cp": "cyclopentadienyl, C5H5"}, "face": "RuAl(100)", "about": "Part of a network of reactions for the thermal atomic layer deposition of RuAl on itself. The slab was cut from the crystal at rev-vdW-DF2's lattice (a = 2.993 Å), and is 8.8 Å thick, with its lowest 57% of atoms held and Al outermost. In rev-vdW-DF2 it had the lowest surface energy of 8 endings of 5 low-index faces that aren't polar, each in its smallest cell, at chemical potentials midway between those of the film's equilibria with its two neighbouring solids. In rev-vdW-DF2's tests of this slab with Cl, CO and an adatom, a finer k-mesh than the energies' moved an energy of adsorption by up to 0.02 eV (0.9%), a wider cell (where the site was the same) by 0.02 eV (0.9%), and more held layers by 0.02 eV (1.2%), where the percentages are of those energies' mean size.", "method": "Plane-wave PAW DFT in our DFT code. rev-vdW-DF2 made the structures and vibrations, from starts that learned potentials proposed, and r²SCAN+rVV10, optB88-vdW and RPBE are single points on those structures. optB88-vdW is close kin to rev-vdW-DF2, so their agreement shows little, and RPBE has no dispersion, so it binds large fragments too weakly. A star marks what is adsorbed. Each fragment is alone in its cell on a clean face, where a film that grows is crowded and rough. Energies are electronic, with no zero-point energy unless they say so. The slab is Al72Ru54, with its lowest 72 atoms held, in a cell of 1.61 nm² by 27.5 Å, with a dipole correction. Its k-mesh is 2×2 shifted for structures and 3×3 for energies, which are extrapolated from a Gaussian smearing of 0.2 eV. Each energy had a search for lower electronic states. rev-vdW-DF2's also tested for a magnet, and the other methods have spin only where it found one. Wavenumbers are with the slab held still, so by the reduced mass the stretch of a bond to one of its atoms is too low, by up to about half where that atom is much the lighter. Reactants and products are each at their lowest found, and apart, from runs that aren't among those timed here. Free molecules and solids were relaxed in rev-vdW-DF2 too, in cells and meshes of their own, and each method has one cutoff for them and the slab. Atoms count as bonded within 1.22 times the sum of their covalent radii plus 0.1 Å, and hollows of different stacking aren't told apart.", "search": "The learned potential PET-MAD began 64 scans, and refined the lowest. Another learned potential climbed from 32 copies of the lowest tops. DFT tried 2 of the lowest paths, and a lower one may exist. Moves between sites and conformers are taken to be faster than the step. One calculator jumped between all these structures, which is the likely cause of any warning on its trajectory's energy.", "known_errors": ["Against 15 barriers of small molecules on Ru, Rh, Ir and NiAl, derived from measurements (three are those of functionals that match molecular beams, one of them RPBE), the mean absolute error was 0.41 eV (46% of the mean size) in rev-vdW-DF2, 0.50 (55%) in r²SCAN+rVV10, 0.35 (39%) in optB88-vdW and 0.16 (18%) in RPBE. On average rev-vdW-DF2 put the 7 from the gas 0.56 eV (77%) too low, the 5 splittings on the surface 0.29 eV (31%) too low and the 3 recombinations 0.28 eV (22%) too high. In rev-vdW-DF2, 29 differences between them of over 0.2 eV (0.87 on average) were 58% off, and 86% had the right sign. So rev-vdW-DF2 missed our pass mark (0.2 eV and 25%, with differences under 50% off and 85% right in sign). RPBE met it. Trends between faces are barely tested. No measured case had a halogen, a precursor or a large ligand, or was on Mo or a silicide.", "In all 26 whole reactions that were checked against tabulated enthalpies (of metal halides, carbonyls and RuO₄), all four methods put the way from the gaseous precursor to the film too far uphill, by a mean 1.6 to 1.9 eV a molecule (47% to 57% of the mean size). Their spread doesn't show this error, and how it's shared among the steps is unknown.", "A random 162 steps were searched again on PET-MAD alone, about three times as hard and from another seed. In rev-vdW-DF2 its top was over 0.1 eV lower (about 14% of a typical barrier) in 24, and that much higher in 11. Only 10 of the lower ones were converged saddles that lead to the products, and those were at most 0.5 eV lower.", "As a test of the program alone, VASP made r²SCAN+rVV10 single points on the same structures for 1099 steps of smaller fragments without spin. Its barriers differed from our DFT code's by a mean 0.004 eV (0.6% of their mean size), and by at most 0.03."], "outcome": "On the lowest proposed path DFT found no saddle, and its products relaxed straight back to the reactants. The path may rise further, so the barrier is a lower bound for it. The top is no stationary point: DFT relaxed it with its reacting coordinates held where PET-MAD's path was highest, and with springs on any other bond within the adsorbate that was about to part.", "top_above_the_reactants_eV": {"rev-vdW-DF2": 0.11, "r²SCAN+rVV10": 0.19, "optB88-vdW": 0.08, "RPBE": 0.04, "range": "0.15 eV, 143% of their mean size (0.11 eV without RPBE)"}, "top_above_the_free_molecule_eV": {"rev-vdW-DF2": -1.73, "r²SCAN+rVV10": -1.6, "optB88-vdW": -1.85, "RPBE": 0.16, "range": "2.01 eV, 151% of their mean size (0.25 eV without RPBE)", "signs": "differ, but only by RPBE's"}, "reaction_energy_eV": {"rev-vdW-DF2": 0.06, "r²SCAN+rVV10": 0.06, "optB88-vdW": 0.06, "RPBE": -0.23, "range": "0.29 eV, 283% of their mean size (0.00 eV without RPBE)", "signs": "differ, but only by RPBE's"}, "rates": {"about": "By transition-state theory, at kT/h over the highest in free energy of the top and the two sides, with no tunnelling, diffusion or count of equivalent paths. Where two fragments meet, a constant is per site, and is to be multiplied by both coverages. The adsorbate's atoms vibrate harmonically on a rigid slab, with imaginary modes and those under 50 cm⁻¹ raised to that, which understates the entropy of what is loosely bound.", "°C": [200, 300, 400], "forward": {"rev-vdW-DF2_zero_point_change_to_the_top_eV": -0.01, "rev-vdW-DF2_prefactor_over_the_top_at_300_°C_per_s": "2.2e+12", "log10_rate_constant_per_s": {"rev-vdW-DF2": [11.3, 11.5, 11.6], "r²SCAN+rVV10": [10.5, 10.8, 11.0], "optB88-vdW": [11.6, 11.7, 11.8], "RPBE": [12.0, 12.1, 12.1], "range": [1.5, 1.3, 1.1], "range_without_RPBE": [1.1, 0.9, 0.8]}}, "backward": {"rev-vdW-DF2_zero_point_change_to_the_top_eV": -0.02, "rev-vdW-DF2_prefactor_over_the_top_at_300_°C_per_s": "3.4e+10", "log10_rate_constant_per_s": {"rev-vdW-DF2": [10.3, 10.3, 10.3], "r²SCAN+rVV10": [9.4, 9.6, 9.7], "optB88-vdW": [10.6, 10.5, 10.5], "RPBE": [7.9, 8.3, 8.6], "range": [2.7, 2.2, 1.9], "range_without_RPBE": [1.2, 0.9, 0.8]}}, "from_the_gas": {"about": "Of an ideal gas that is trapped at every collision, and then either leaves or takes this step, on 15 sites a nm².", "collisions_per_site_and_s_at_10_Pa": [5600.0, 5100.0, 4700.0], "log10_chance_per_collision": {"rev-vdW-DF2": [0.0, 0.0, 0.0], "r²SCAN+rVV10": [0.0, 0.0, 0.0], "optB88-vdW": [0.0, 0.0, 0.0], "RPBE": [-9.6, -9.3, -9.1], "range": [9.6, 9.3, 9.1], "range_without_RPBE": [0.0, 0.0, 0.0]}}}, "in_rev-vdW-DF2": {"apart": {"Al(CH3CH(CH2)CH3)2(Cp)*": "Al to 3 Al and 1 Ru; C to 1 Al (×3)", "Al(CH3CH(CH2)CH3)2*": "Al to 4 Al and 1 Ru; C to 1 Al", "(Cp)*": "C to 1 Al"}, "along_the_path": {"before": {"eV_against_the_top_on_the_structures_mesh": -0.1, "parting_Al1–C36_Å": 2.37, "bonded": "Al to 3 Al and 1 Ru; C to 1 Al (×3)"}, "top": {"eV_against_the_top_on_the_structures_mesh": 0.0, "parting_Al1–C36_Å": 3.04, "bonded": "Al to 4 Al and 1 Ru; C to 1 Al (×4)"}}, "at_the_top": {"bonds_to_the_slab_Å": {"Al1–Ru(s)": [2.56], "Al1–Al(s)": [2.68, 2.69, 2.9, 2.94], "C28–Al(s)": [2.12], "C32–Al(s)": [2.53], "C34–Al(s)": [2.09], "C36–Al(s)": [2.1]}, "own_bonds_Å": {"Al1–C2": 2.01, "C2–C5": 1.54, "C5–C7": 1.53, "C5–C11": 1.53, "Al1–C15": 2.07, "C15–C18": 1.54, "C18–C20": 1.53, "C18–C24": 1.53, "C28–C30": 1.47, "C30–C32": 1.38, "C32–C34": 1.49, "C28–C36": 1.57, "C34–C36": 1.57}, "bader_charge_e": -1.65, "bader_charges_e": {"Al1": 1.98, "C2": -0.66, "C5": 0.09, "C7": 0.01, "C11": 0.03, "C15": -0.73, "C18": 0.08, "C20": 0.02, "C24": 0.02, "C28": -0.52, "C30": -0.13, "C32": -0.22, "C34": -0.54, "C36": -0.6}, "work_function_eV": {"clean": 3.39, "with_it": 3.46}, "d_band_centre_of_the_bonded_atoms_when_clean_eV": -1.23, "largest_move_of_a_slab_atom_Å": 0.41, "wavenumbers_cm-1": "36 49 53 59 78 89 90 103 110 122 134 150 173 200 218 225 239 243 246 275 284 304 327 346 356 373 377 410 413 520 545 548 559 614 635 663 723 760 786 800 801 808 864 881 896 898 924 926 932 936 940 971 983 987 994 1012 1044 1058 1065 1123 1142 1143 1158 1163 1181 1191 1202 1219 1292 1297 1302 1310 1311 1340 1344 1358 1365 1369 1379 1418 1428 1433 1434 1444 1446 1448 1450 1465 2747 2786 2857 2877 2903 2907 2911 2917 2920 2924 2929 2934 2942 2948 2969 2981 2985 2987 2991 3001 3007 3049 3071", "structure_Å": "Al1 0.00 0.00 1.72; C2 0.21 -1.50 3.04; H3 -0.78 -1.65 3.53; H4 0.41 -2.48 2.53; C5 1.29 -1.33 4.13; H6 1.06 -0.41 4.69; C7 2.69 -1.17 3.52; H8 2.95 -2.05 2.91; H9 3.46 -1.04 4.29; H10 2.75 -0.29 2.85; C11 1.28 -2.50 5.12; H12 1.51 -3.44 4.60; H13 2.03 -2.36 5.91; H14 0.30 -2.61 5.59; C15 0.28 1.84 2.62; H16 1.15 1.57 3.26; H17 0.75 2.67 2.03; C18 -0.82 2.48 3.49; H19 -1.76 2.47 2.91; C20 -0.49 3.95 3.81; H21 -1.28 4.42 4.41; H22 0.45 4.01 4.38; H23 -0.37 4.54 2.88; C24 -1.05 1.70 4.78; H25 -1.90 2.13 5.35; H26 -0.16 1.76 5.43; H27 -1.27 0.64 4.60; C28 -3.92 -1.38 2.13; H29 -3.56 -2.20 2.77; C30 -5.26 -0.88 2.45; H31 -6.10 -1.53 2.70; C32 -5.34 0.49 2.40; H33 -6.23 1.06 2.66; C34 -4.02 1.11 2.10; H35 -3.77 1.91 2.82; C36 -3.02 -0.09 2.13; H37 -2.43 -0.07 3.06; Ru(s) 0.11 -0.11 -0.84; Al(s) 0.12 2.14 0.09; Al(s) 2.39 -0.12 0.01; Al(s) -2.20 -0.11 0.19; Al(s) 0.12 -2.36 0.03; Al(s) -4.08 -2.17 0.17; Al(s) -6.15 -0.11 0.08; Al(s) -4.09 1.94 0.19"}}, "notes": ["Whatever has over nine atoms other than H is in a wider cell than the rest. Each energy is taken against its own cell's clean slab.", "In RPBE the reactant lies above the free molecule at this structure, so that method's rates here mean little.", "No barrier was sought between the gas and its adsorbed state."], "notes_on_the_results": {"doubts": ["Al(CH3CH(CH2)CH3)2(Cp)* has a ring that lies on the slab, and holds its Al by only one carbon, so it's well on the way to splitting."]}, "run_times": ["a search for a fragment's poses with the learned potential PET-MAD (163 atoms): 1,647 s on 16 vCPUs (Intel Xeon).", "a search for a step's saddles with the learned potential PET-MAD (163 atoms): 3,382 s on 16 vCPUs (Intel Xeon).", "rev-vdW-DF2 search for a saddle and its ends in our DFT code, with the learned potential PET-MAD choosing the steps, 2 runs (163 atoms): 554 to 754 s each on 16 vCPUs (AMD EPYC).", "rev-vdW-DF2 relaxation of a slab in our DFT code (126 atoms): 84 s on 16 vCPUs (AMD EPYC).", "rev-vdW-DF2 single point on a slab in our DFT code, with a search for lower electronic states, 3 runs (126 to 163 atoms): 52 to 1,128 s each on 16 vCPUs (AMD EPYC, Intel Xeon).", "r²SCAN+rVV10 single point on a slab in our DFT code, with a search for lower electronic states, 2 runs (126 to 163 atoms): 219 to 325 s each on 16 vCPUs (AMD EPYC).", "optB88-vdW single point on a slab in our DFT code, with a search for lower electronic states, 2 runs (126 to 163 atoms): 91 to 106 s each on 16 vCPUs (AMD EPYC).", "RPBE single point on a slab in our DFT code, with a search for lower electronic states, 2 runs (126 to 163 atoms): 63 to 113 s each on 16 vCPUs (AMD EPYC, Intel Xeon).", "searches for saddles and their ends with a learned potential, and not DFT (163 atoms): 12 s on one shared H100.", "rev-vdW-DF2 force constants of an adsorbate by finite differences in our DFT code, 7 runs (163 atoms): 792 to 1,824 s each on 16 vCPUs (AMD EPYC, Intel Xeon)."]}